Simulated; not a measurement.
{"material": "amorphous Al₀.₉Ba₀.₁O₁.₀₅N₀.₂₆ on 4H-SiC", "family": "amorphous insulators on GaN and silicon carbide", "design": {"channel": "4H-SiC", "host": "Al", "guest": "Ba", "share": 0.1, "nitrogen": 0.2}, "what": "one periodic stack of amorphous Al₀.₉Ba₀.₁O₁.₀₅N₀.₂₆ and 4H-SiC(0001), with two interfaces", "formula": "Al45Ba5C120H24N15O62Si120", "method": "Quenched from the melt with the learned potential PET-MAD, and partly relaxed in r²SCAN with the channel's inner planes held. The barriers use this stack's line-up, HSE06 edges for the channel, and dielectric-dependent PBE0 edges for the vibrating glass. The channel is two mirrored halves, whose backs are capped with hydrogen and face each other across a gap.", "check_against_measurements": {"summary": "Barriers for holes were compared with 18 photoemission values from three groups, mostly of simple oxides on GaN. A change of insulator within one group's values was 0.63 eV off, against 1.03 eV for predicting no change, but among the metal oxides alone it was hardly better than predicting no change. Barriers for electrons failed the same check (1.6 eV off, no better than no change), and oxynitrides, the interface's own dipole and the other properties are unchecked.", "properties": {"barrier for holes": {"bar": "missed, with an error in a change of 0.63 eV, where 0.5 was allowed and predicting no change gives 1.03", "least_change_taken_as_resolved": "0.65 eV"}}, "failed": {"barrier for electrons": "an error in a change of 1.63 eV, against a bar of 0.50 and 1.60 for predicting no change"}}, "known_limit": "Against 12 measured cases on GaN and SiC, ten of this method's conduction edges were within about 0.8 eV, as often high as low. MgO's was about 3 eV too low, and that of an oxide of Al and Ti 1.5 eV too high. So a change in the barrier for electrons between insulators was no better than predicting none.", "caveats": ["By our own rule, a cell is partly crystallised if its cations' strongest Bragg peak is over half a perfect crystal's. Glassy ones have 0.15 to 0.4 of it, and some lie between.", "The hybrid's gaps of these glasses can miss those of real films by about 2 eV either way. Silica's is 9.9 eV against a measured 8.9 (Afanas'ev and Stesmans, 2000), and MgO's barriers on GaN are 2.3 eV for holes and 0.1 for electrons, against a measured 1.2 and 2.8 (Supardan and colleagues, 2019)."], "against_photoemission": "This very pair wasn't compared. In the check's Al₂O₃ on 4H-SiC, the insulator's conduction edge over the channel's valence edge is 0.82 eV below one group's measured value, and the barrier for holes is 0.71 eV above one group's measured value. Nitrogen moves the valence edge, and this design may miss by another amount.", "quench_ps": 13.8, "partly_crystallised": false, "strongest_bragg_peak_of_the_cations": 0.286, "barriers_ev": {"electrons": 0.648, "holes": 1.632}, "r2scan_gap_at_one_k_point_ev": 2.627, "largest_force_left_ev_angstrom": 0.088, "structure_from_learned_potential": {"lattice_angstrom": [[9.228, 5.328, 0.0], [-9.228, 5.328, 0.0], [0.0, 0.0, 46.173]], "sites_fractional": [["Si", 0.9951, 0.5078, 0.5941], ["Si", 0.1715, 0.843, 0.5958], ["Si", 0.9909, 0.9948, 0.5951], ["Si", 0.1653, 0.3352, 0.5919], ["Si", 0.3306, 0.6645, 0.5955], ["Si", 0.3302, 0.1714, 0.5908], ["Si", 0.4955, 0.502, 0.5914], ["Si", 0.6611, 0.8342, 0.5964], ["Si", 0.505, 0.0045, 0.5945], ["Si", 0.6591, 0.3386, 0.5945], ["Si", 0.831, 0.6693, 0.5916], ["Si", 0.8354, 0.1779, 0.5953], ["C", 0.166, 0.6724, 0.5821], ["C", 0.3357, 0.0046, 0.5802], ["C", 0.1589, 0.1634, 0.5799], ["C", 0.3301, 0.5027, 0.5786], ["C", 0.4965, 0.8336, 0.5812], ["C", 0.4967, 0.3358, 0.5783], ["C", 0.665, 0.6711, 0.5797], ["C", 0.8297, 0.0046, 0.5818], ["C", 0.6675, 0.1734, 0.5809], ["C", 0.8286, 0.5014, 0.5796], ["C", 0.0018, 0.8358, 0.5804], ["C", 0.9995, 0.3411, 0.5803], ["Si", 0.1667, 0.6679, 0.5399], ["Si", 0.3338, 0.0002, 0.5391], ["Si", 0.1646, 0.1654, 0.5389], ["Si", 0.3328, 0.501, 0.5385], ["Si", 0.4996, 0.8331, 0.5399], ["Si", 0.4999, 0.3336, 0.5383], ["Si", 0.6663, 0.6681, 0.539], ["Si", 0.8324, 0.001, 0.5401], ["Si", 0.6669, 0.1677, 0.5396], ["Si", 0.8323, 0.4996, 0.5389], ["Si", 0.001, 0.8342, 0.5393], ["Si", 0.9995, 0.3348, 0.5392], ["C", 0.1667, 0.5, 0.5255], ["C", 0.3333, 0.8333, 0.5255], ["C", 0.1667, 1.0, 0.5255], ["C", 0.3333, 0.3333, 0.5255], ["C", 0.5, 0.6667, 0.5255], ["C", 0.5, 0.1667, 0.5255], ["C", 0.6667, 0.5, 0.5255], ["C", 0.8333, 0.8333, 0.5255], ["C", 0.6667, 1.0, 0.5255], ["C", 0.8333, 0.3333, 0.5255], ["C", 0.0, 0.6667, 0.5255], ["C", 0.0, 0.1667, 0.5255], ["Si", 0.1667, 0.5, 0.4844], ["Si", 0.3333, 0.8333, 0.4844], ["Si", 0.1667, 1.0, 0.4844], ["Si", 0.3333, 0.3333, 0.4844], ["Si", 0.5, 0.6667, 0.4844], ["Si", 0.5, 0.1667, 0.4844], ["Si", 0.6667, 0.5, 0.4844], ["Si", 0.8333, 0.8333, 0.4844], ["Si", 0.6667, 1.0, 0.4844], ["Si", 0.8333, 0.3333, 0.4844], ["Si", 0.0, 0.6667, 0.4844], ["Si", 0.0, 0.1667, 0.4844], ["C", 0.1667, 0.6667, 0.4708], ["C", 0.3333, 0.0, 0.4708], ["C", 0.1667, 0.1667, 0.4708], ["C", 0.3333, 0.5, 0.4708], ["C", 0.5, 0.8333, 0.4708], ["C", 0.5, 0.3333, 0.4708], ["C", 0.6667, 0.6667, 0.4708], ["C", 0.8333, 0.0, 0.4708], ["C", 0.6667, 0.1667, 0.4708], ["C", 0.8333, 0.5, 0.4708], ["C", 0.0, 0.8333, 0.4708], ["C", 0.0, 0.3333, 0.4708], ["Si", 0.1667, 0.6667, 0.4299], ["Si", 0.3333, 0.0, 0.4299], ["Si", 0.1667, 0.1667, 0.4299], ["Si", 0.3333, 0.5, 0.4299], ["Si", 0.5, 0.8333, 0.4299], ["Si", 0.5, 0.3333, 0.4299], ["Si", 0.6667, 0.6667, 0.4299], ["Si", 0.8333, 0.0, 0.4299], ["Si", 0.6667, 0.1667, 0.4299], ["Si", 0.8333, 0.5, 0.4299], ["Si", 0.0, 0.8333, 0.4299], ["Si", 0.0, 0.3333, 0.4299], ["C", 1.0, 0.5, 0.4164], ["C", 0.1667, 0.8333, 0.4164], ["C", 0.0, 0.0, 0.4164], ["C", 0.1667, 0.3333, 0.4164], ["C", 0.3333, 0.6667, 0.4164], ["C", 0.3333, 0.1667, 0.4164], ["C", 0.5, 0.5, 0.4164], ["C", 0.6667, 0.8333, 0.4164], ["C", 0.5, 1.0, 0.4164], ["C", 0.6667, 0.3333, 0.4164], ["C", 0.8333, 0.6667, 0.4164], ["C", 0.8333, 0.1667, 0.4164], ["Si", 1.0, 0.5, 0.3754], ["Si", 0.1667, 0.8333, 0.3754], ["Si", 0.0, 0.0, 0.3754], ["Si", 0.1667, 0.3333, 0.3754], ["Si", 0.3333, 0.6667, 0.3754], ["Si", 0.3333, 0.1667, 0.3754], ["Si", 0.5, 0.5, 0.3754], ["Si", 0.6667, 0.8333, 0.3754], ["Si", 0.5, 1.0, 0.3754], ["Si", 0.6667, 0.3333, 0.3754], ["Si", 0.8333, 0.6667, 0.3754], ["Si", 0.8333, 0.1667, 0.3754], ["C", 0.1667, 0.6667, 0.3617], ["C", 0.3333, 0.0, 0.3617], ["C", 0.1667, 0.1667, 0.3617], ["C", 0.3333, 0.5, 0.3617], ["C", 0.5, 0.8333, 0.3617], ["C", 0.5, 0.3333, 0.3617], ["C", 0.6667, 0.6667, 0.3617], ["C", 0.8333, 0.0, 0.3617], ["C", 0.6667, 0.1667, 0.3617], ["C", 0.8333, 0.5, 0.3617], ["C", 0.0, 0.8333, 0.3617], ["C", 0.0, 0.3333, 0.3617], ["H", 0.1667, 0.6667, 0.3386], ["H", 0.3333, 0.0, 0.3386], ["H", 0.1667, 0.1667, 0.3386], ["H", 0.3333, 0.5, 0.3386], ["H", 0.5, 0.8333, 0.3386], ["H", 0.5, 0.3333, 0.3386], ["H", 0.6667, 0.6667, 0.3386], ["H", 0.8333, 0.0, 0.3386], ["H", 0.6667, 0.1667, 0.3386], ["H", 0.8333, 0.5, 0.3386], ["H", 0.0, 0.8333, 0.3386], ["H", 0.0, 0.3333, 0.3386], ["Si", 0.0001, 0.5054, 0.0011], ["Si", 0.1724, 0.8376, 0.001], ["Si", 0.0032, 0.0043, 0.0012], ["Si", 0.1704, 0.3385, 0.9981], ["Si", 0.3355, 0.6677, 0.9991], ["Si", 0.3339, 0.1707, 0.9972], ["Si", 0.5075, 0.5003, 0.0018], ["Si", 0.6696, 0.8302, 0.9996], ["Si", 0.5008, 0.9966, 0.0012], ["Si", 0.6671, 0.3337, 0.0009], ["Si", 0.8418, 0.6747, 0.999], ["Si", 0.8339, 0.1659, 0.0019], ["C", 0.17, 0.6693, 0.0139], ["C", 0.3368, 0.0044, 0.013], ["C", 0.1689, 0.1719, 0.013], ["C", 0.3354, 0.502, 0.013], ["C", 0.5019, 0.8309, 0.0132], ["C", 0.4994, 0.3298, 0.0143], ["C", 0.6742, 0.6696, 0.0142], ["C", 0.8336, 0.9995, 0.0139], ["C", 0.6674, 0.1651, 0.0144], ["C", 0.834, 0.5043, 0.0133], ["C", 0.0056, 0.838, 0.0139], ["C", 0.0018, 0.3362, 0.0127], ["Si", 0.1676, 0.6673, 0.0547], ["Si", 0.334, 0.0016, 0.0543], ["Si", 0.1678, 0.1684, 0.0541], ["Si", 0.3331, 0.5001, 0.0541], ["Si", 0.5001, 0.8322, 0.0545], ["Si", 0.4991, 0.3318, 0.0546], ["Si", 0.6685, 0.6673, 0.0547], ["Si", 0.833, 0.9995, 0.0548], ["Si", 0.6664, 0.1661, 0.055], ["Si", 0.833, 0.5012, 0.0545], ["Si", 0.0008, 0.834, 0.0547], ["Si", 0.0009, 0.3339, 0.0544], ["C", 0.1667, 0.5, 0.068], ["C", 0.3333, 0.8333, 0.068], ["C", 0.1667, 1.0, 0.068], ["C", 0.3333, 0.3333, 0.068], ["C", 0.5, 0.6667, 0.068], ["C", 0.5, 0.1667, 0.068], ["C", 0.6667, 0.5, 0.068], ["C", 0.8333, 0.8333, 0.068], ["C", 0.6667, 1.0, 0.068], ["C", 0.8333, 0.3333, 0.068], ["C", 0.0, 0.6667, 0.068], ["C", 0.0, 0.1667, 0.068], ["Si", 0.1667, 0.5, 0.1091], ["Si", 0.3333, 0.8333, 0.1091], ["Si", 0.1667, 1.0, 0.1091], ["Si", 0.3333, 0.3333, 0.1091], ["Si", 0.5, 0.6667, 0.1091], ["Si", 0.5, 0.1667, 0.1091], ["Si", 0.6667, 0.5, 0.1091], ["Si", 0.8333, 0.8333, 0.1091], ["Si", 0.6667, 1.0, 0.1091], ["Si", 0.8333, 0.3333, 0.1091], ["Si", 0.0, 0.6667, 0.1091], ["Si", 0.0, 0.1667, 0.1091], ["C", 0.1667, 0.6667, 0.1227], ["C", 0.3333, 0.0, 0.1227], ["C", 0.1667, 0.1667, 0.1227], ["C", 0.3333, 0.5, 0.1227], ["C", 0.5, 0.8333, 0.1227], ["C", 0.5, 0.3333, 0.1227], ["C", 0.6667, 0.6667, 0.1227], ["C", 0.8333, 0.0, 0.1227], ["C", 0.6667, 0.1667, 0.1227], ["C", 0.8333, 0.5, 0.1227], ["C", 0.0, 0.8333, 0.1227], ["C", 0.0, 0.3333, 0.1227], ["Si", 0.1667, 0.6667, 0.1636], ["Si", 0.3333, 0.0, 0.1636], ["Si", 0.1667, 0.1667, 0.1636], ["Si", 0.3333, 0.5, 0.1636], ["Si", 0.5, 0.8333, 0.1636], ["Si", 0.5, 0.3333, 0.1636], ["Si", 0.6667, 0.6667, 0.1636], ["Si", 0.8333, 0.0, 0.1636], ["Si", 0.6667, 0.1667, 0.1636], ["Si", 0.8333, 0.5, 0.1636], ["Si", 0.0, 0.8333, 0.1636], ["Si", 0.0, 0.3333, 0.1636], ["C", 1.0, 0.5, 0.1771], ["C", 0.1667, 0.8333, 0.1771], ["C", 0.0, 0.0, 0.1771], ["C", 0.1667, 0.3333, 0.1771], ["C", 0.3333, 0.6667, 0.1771], ["C", 0.3333, 0.1667, 0.1771], ["C", 0.5, 0.5, 0.1771], ["C", 0.6667, 0.8333, 0.1771], ["C", 0.5, 1.0, 0.1771], ["C", 0.6667, 0.3333, 0.1771], ["C", 0.8333, 0.6667, 0.1771], ["C", 0.8333, 0.1667, 0.1771], ["Si", 1.0, 0.5, 0.2181], ["Si", 0.1667, 0.8333, 0.2181], ["Si", 0.0, 0.0, 0.2181], ["Si", 0.1667, 0.3333, 0.2181], ["Si", 0.3333, 0.6667, 0.2181], ["Si", 0.3333, 0.1667, 0.2181], ["Si", 0.5, 0.5, 0.2181], ["Si", 0.6667, 0.8333, 0.2181], ["Si", 0.5, 1.0, 0.2181], ["Si", 0.6667, 0.3333, 0.2181], ["Si", 0.8333, 0.6667, 0.2181], ["Si", 0.8333, 0.1667, 0.2181], ["C", 0.1667, 0.6667, 0.2318], ["C", 0.3333, 0.0, 0.2318], ["C", 0.1667, 0.1667, 0.2318], ["C", 0.3333, 0.5, 0.2318], ["C", 0.5, 0.8333, 0.2318], ["C", 0.5, 0.3333, 0.2318], ["C", 0.6667, 0.6667, 0.2318], ["C", 0.8333, 0.0, 0.2318], ["C", 0.6667, 0.1667, 0.2318], ["C", 0.8333, 0.5, 0.2318], ["C", 0.0, 0.8333, 0.2318], ["C", 0.0, 0.3333, 0.2318], ["H", 0.1667, 0.6667, 0.255], ["H", 0.3333, 0.0, 0.255], ["H", 0.1667, 0.1667, 0.255], ["H", 0.3333, 0.5, 0.255], ["H", 0.5, 0.8333, 0.255], ["H", 0.5, 0.3333, 0.255], ["H", 0.6667, 0.6667, 0.255], ["H", 0.8333, 0.0, 0.255], ["H", 0.6667, 0.1667, 0.255], ["H", 0.8333, 0.5, 0.255], ["H", 0.0, 0.8333, 0.255], ["H", 0.0, 0.3333, 0.255], ["Al", 0.7647, 0.7388, 0.7069], ["O", 0.8272, 0.504, 0.765], ["Al", 0.3595, 0.3612, 0.9463], ["N", 0.5371, 0.0526, 0.8607], ["O", 0.0295, 0.5008, 0.7254], ["O", 0.2114, 0.1226, 0.7205], ["Al", 0.5698, 0.9037, 0.6558], ["Al", 0.1916, 0.3866, 0.8573], ["O", 0.9498, 0.2042, 0.712], ["N", 0.3171, 0.1732, 0.9596], ["O", 0.0278, 0.6688, 0.8684], ["N", 0.3799, 0.4038, 0.6745], ["O", 0.8644, 0.5332, 0.9142], ["O", 0.9951, 0.009, 0.9658], ["O", 0.4552, 0.8064, 0.686], ["Al", 0.7425, 0.7517, 0.8793], ["Ba", 0.1767, 0.7032, 0.6795], ["O", 0.4411, 0.5222, 0.9186], ["Al", 0.3615, 0.0363, 0.6438], ["O", 0.7043, 0.5781, 0.8655], ["O", 0.1824, 0.8442, 0.9649], ["Al", 0.3875, 0.1558, 0.7113], ["O", 0.5715, 0.6628, 0.7179], ["O", 0.3563, 0.9746, 0.9198], ["O", 0.451, 0.7977, 0.9058], ["O", 0.6617, 0.1917, 0.9159], ["N", 0.3248, 0.7812, 0.843], ["Al", 0.7956, 0.5147, 0.651], ["Al", 0.7346, 0.181, 0.8503], ["Al", 0.4231, 0.6288, 0.8931], ["O", 0.0511, 0.8631, 0.9203], ["Al", 0.9437, 0.4138, 0.8129], ["O", 0.0679, 0.5015, 0.785], ["N", 0.644, 0.3503, 0.6322], ["Al", 0.9943, 0.6619, 0.9387], ["Al", 0.8307, 0.3588, 0.9083], ["O", 0.3227, 0.6427, 0.6309], ["O", 0.168, 0.3326, 0.6268], ["Al", 0.8091, 0.8102, 0.6485], ["O", 0.4664, 0.3428, 0.7282], ["O", 0.0857, 0.4523, 0.8399], ["O", 0.3326, 0.1739, 0.6272], ["Al", 0.8403, 0.5297, 0.8617], ["Al", 0.2831, 0.1597, 0.8642], ["O", 0.327, 0.6717, 0.9628], ["N", 0.6589, 0.8277, 0.6334], ["O", 0.8084, 0.2318, 0.8149], ["O", 0.8004, 0.35, 0.8703], ["N", 0.5173, 0.494, 0.9663], ["O", 0.8307, 0.6699, 0.6274], ["O", 0.0069, 0.5245, 0.9656], ["O", 0.3271, 0.9606, 0.7944], ["N", 0.3541, 0.1668, 0.8281], ["Al", 0.9854, 0.2002, 0.9426], ["O", 0.3592, 0.4327, 0.8396], ["O", 0.8572, 0.5137, 0.8236], ["O", 0.3885, 0.779, 0.7488], ["O", 0.2221, 0.9682, 0.8649], ["Al", 0.0543, 0.8431, 0.8789], ["O", 0.2607, 0.4176, 0.7306], ["O", 0.8473, 0.2132, 0.6308], ["Al", 0.0139, 0.576, 0.7571], ["Ba", 0.8562, 0.9729, 0.8099], ["Al", 0.6472, 0.1963, 0.6561], ["Al", 0.3414, 0.809, 0.9348], ["Al", 0.4889, 0.8584, 0.866], ["O", 0.1997, 0.8735, 0.6319], ["O", 0.9359, 0.055, 0.9181], ["Al", 0.4891, 0.1155, 0.8958], ["Ba", 0.7245, 0.281, 0.73], ["Al", 0.5601, 0.5684, 0.8427], ["N", 0.9195, 0.8891, 0.8673], ["O", 0.9817, 0.3446, 0.9216], ["N", 0.5862, 0.5137, 0.8071], ["N", 0.1273, 0.4391, 0.6738], ["O", 0.1378, 0.2072, 0.8691], ["N", 0.1687, 0.3486, 0.959], ["O", 0.7808, 0.6398, 0.6773], ["O", 0.3089, 0.2685, 0.7803], ["O", 0.1209, 0.773, 0.7565], ["O", 0.9738, 0.5155, 0.6305], ["Al", 0.4402, 0.4783, 0.709], ["O", 0.474, 0.4832, 0.6261], ["Al", 0.2825, 0.2723, 0.7432], ["Al", 0.1703, 0.6307, 0.8596], ["O", 0.6769, 0.8149, 0.9641], ["Al", 0.0921, 0.3887, 0.7117], ["Al", 0.1323, 0.5008, 0.9425], ["O", 0.4147, 0.0515, 0.7371], ["Al", 0.7966, 0.0403, 0.7021], ["N", 0.5654, 0.7239, 0.8636], ["Al", 0.9598, 0.3692, 0.6531], ["Al", 0.2564, 0.0842, 0.794], ["Al", 0.5975, 0.6461, 0.9429], ["Al", 0.4677, 0.3377, 0.6489], ["O", 0.511, 0.9917, 0.9652], ["O", 0.8108, 0.3713, 0.6735], ["O", 0.6903, 0.0731, 0.6768], ["O", 0.8919, 0.7955, 0.7329], ["Al", 0.4213, 0.3446, 0.8112], ["O", 0.8734, 0.703, 0.963], ["O", 0.2415, 0.5317, 0.8821], ["Al", 0.5195, 0.8084, 0.7215], ["N", 0.4563, 0.1617, 0.675], ["Ba", 0.3367, 0.6154, 0.7925], ["Ba", 0.1108, 0.1456, 0.6707], ["Al", 0.6575, 0.1563, 0.9528], ["Al", 0.2949, 0.4789, 0.6498], ["Al", 0.2292, 0.9975, 0.941], ["O", 0.821, 0.9006, 0.6847], ["O", 0.8252, 0.1601, 0.965], ["Al", 0.8933, 0.8803, 0.938], ["O", 0.0835, 0.0058, 0.7807], ["N", 0.5143, 0.0154, 0.6321], ["Al", 0.7716, 0.5664, 0.7956], ["O", 0.683, 0.9603, 0.7315], ["O", 0.4086, 0.2242, 0.8923], ["O", 0.7391, 0.7472, 0.9174], ["O", 0.9692, 0.963, 0.6304], ["O", 0.8302, 0.0984, 0.8625], ["Al", 0.3568, 0.9738, 0.8361], ["Al", 0.9521, 0.065, 0.8798], ["Al", 0.9897, 0.834, 0.7639], ["O", 0.8697, 0.7537, 0.7932], ["O", 0.161, 0.6639, 0.9237], ["O", 0.6744, 0.3148, 0.9664], ["Al", 0.3198, 0.8947, 0.7577]]}, "structure_after_r2scan": {"lattice_angstrom": [[9.228, 5.328, 0.0], [-9.228, 5.328, 0.0], [0.0, 0.0, 46.173]], "sites_fractional": [["Si", 0.9962, 0.5058, 0.5933], ["Si", 0.1718, 0.84, 0.5957], ["Si", 0.9929, 0.9957, 0.5938], ["Si", 0.1627, 0.3345, 0.5916], ["Si", 0.3311, 0.6623, 0.5951], ["Si", 0.3314, 0.169, 0.5908], ["Si", 0.4935, 0.4972, 0.5917], ["Si", 0.6599, 0.8315, 0.595], ["Si", 0.5043, 0.0006, 0.5938], ["Si", 0.6594, 0.335, 0.5943], ["Si", 0.8305, 0.6667, 0.5933], ["Si", 0.8347, 0.1732, 0.5929], ["C", 0.1666, 0.6703, 0.5817], ["C", 0.3354, 0.0021, 0.5799], ["C", 0.1608, 0.1645, 0.5801], ["C", 0.3294, 0.4999, 0.5786], ["C", 0.4955, 0.8309, 0.5804], ["C", 0.4974, 0.3335, 0.5782], ["C", 0.6646, 0.6669, 0.5802], ["C", 0.8299, 0.0018, 0.5805], ["C", 0.6665, 0.1702, 0.5802], ["C", 0.8288, 0.5005, 0.5801], ["C", 0.0008, 0.8329, 0.5808], ["C", 0.9985, 0.3389, 0.5792], ["Si", 0.1671, 0.6677, 0.5398], ["Si", 0.3337, 0.9997, 0.5391], ["Si", 0.1651, 0.1658, 0.5389], ["Si", 0.3327, 0.5005, 0.5385], ["Si", 0.4991, 0.8325, 0.5395], ["Si", 0.5002, 0.3333, 0.5383], ["Si", 0.6664, 0.6669, 0.5392], ["Si", 0.8324, 0.0002, 0.5394], ["Si", 0.6665, 0.1673, 0.5392], ["Si", 0.8321, 0.4998, 0.5391], ["Si", 0.0006, 0.833, 0.5395], ["Si", 0.9997, 0.3346, 0.5387], ["C", 0.1667, 0.5, 0.5255], ["C", 0.3333, 0.8333, 0.5255], ["C", 0.1667, 1.0, 0.5255], ["C", 0.3333, 0.3333, 0.5255], ["C", 0.5, 0.6667, 0.5255], ["C", 0.5, 0.1667, 0.5255], ["C", 0.6667, 0.5, 0.5255], ["C", 0.8333, 0.8333, 0.5255], ["C", 0.6667, 1.0, 0.5255], ["C", 0.8333, 0.3333, 0.5255], ["C", 0.0, 0.6667, 0.5255], ["C", 0.0, 0.1667, 0.5255], ["Si", 0.1667, 0.5, 0.4844], ["Si", 0.3333, 0.8333, 0.4844], ["Si", 0.1667, 1.0, 0.4844], ["Si", 0.3333, 0.3333, 0.4844], ["Si", 0.5, 0.6667, 0.4844], ["Si", 0.5, 0.1667, 0.4844], ["Si", 0.6667, 0.5, 0.4844], ["Si", 0.8333, 0.8333, 0.4844], ["Si", 0.6667, 1.0, 0.4844], ["Si", 0.8333, 0.3333, 0.4844], ["Si", 0.0, 0.6667, 0.4844], ["Si", 0.0, 0.1667, 0.4844], ["C", 0.1667, 0.6667, 0.4708], ["C", 0.3333, 0.0, 0.4708], ["C", 0.1667, 0.1667, 0.4708], ["C", 0.3333, 0.5, 0.4708], ["C", 0.5, 0.8333, 0.4708], ["C", 0.5, 0.3333, 0.4708], ["C", 0.6667, 0.6667, 0.4708], ["C", 0.8333, 0.0, 0.4708], ["C", 0.6667, 0.1667, 0.4708], ["C", 0.8333, 0.5, 0.4708], ["C", 0.0, 0.8333, 0.4708], ["C", 0.0, 0.3333, 0.4708], ["Si", 0.1667, 0.6667, 0.4299], ["Si", 0.3333, 0.0, 0.4299], ["Si", 0.1667, 0.1667, 0.4299], ["Si", 0.3333, 0.5, 0.4299], ["Si", 0.5, 0.8333, 0.4299], ["Si", 0.5, 0.3333, 0.4299], ["Si", 0.6667, 0.6667, 0.4299], ["Si", 0.8333, 0.0, 0.4299], ["Si", 0.6667, 0.1667, 0.4299], ["Si", 0.8333, 0.5, 0.4299], ["Si", 0.0, 0.8333, 0.4299], ["Si", 0.0, 0.3333, 0.4299], ["C", 1.0, 0.5, 0.4164], ["C", 0.1667, 0.8333, 0.4164], ["C", 0.0, 0.0, 0.4164], ["C", 0.1667, 0.3333, 0.4164], ["C", 0.3333, 0.6667, 0.4164], ["C", 0.3333, 0.1667, 0.4164], ["C", 0.5, 0.5, 0.4164], ["C", 0.6667, 0.8333, 0.4164], ["C", 0.5, 1.0, 0.4164], ["C", 0.6667, 0.3333, 0.4164], ["C", 0.8333, 0.6667, 0.4164], ["C", 0.8333, 0.1667, 0.4164], ["Si", 1.0, 0.5, 0.3754], ["Si", 0.1667, 0.8333, 0.3754], ["Si", 0.0, 0.0, 0.3754], ["Si", 0.1667, 0.3333, 0.3754], ["Si", 0.3333, 0.6667, 0.3754], ["Si", 0.3333, 0.1667, 0.3754], ["Si", 0.5, 0.5, 0.3754], ["Si", 0.6667, 0.8333, 0.3754], ["Si", 0.5, 1.0, 0.3754], ["Si", 0.6667, 0.3333, 0.3754], ["Si", 0.8333, 0.6667, 0.3754], ["Si", 0.8333, 0.1667, 0.3754], ["C", 0.1667, 0.6667, 0.3617], ["C", 0.3333, 0.0, 0.3617], ["C", 0.1667, 0.1667, 0.3617], ["C", 0.3333, 0.5, 0.3617], ["C", 0.5, 0.8333, 0.3617], ["C", 0.5, 0.3333, 0.3617], ["C", 0.6667, 0.6667, 0.3617], ["C", 0.8333, 0.0, 0.3617], ["C", 0.6667, 0.1667, 0.3617], ["C", 0.8333, 0.5, 0.3617], ["C", 0.0, 0.8333, 0.3617], ["C", 0.0, 0.3333, 0.3617], ["H", 0.1667, 0.6667, 0.3386], ["H", 0.3333, 0.0, 0.3386], ["H", 0.1667, 0.1667, 0.3386], ["H", 0.3333, 0.5, 0.3386], ["H", 0.5, 0.8333, 0.3386], ["H", 0.5, 0.3333, 0.3386], ["H", 0.6667, 0.6667, 0.3386], ["H", 0.8333, 0.0, 0.3386], ["H", 0.6667, 0.1667, 0.3386], ["H", 0.8333, 0.5, 0.3386], ["H", 0.0, 0.8333, 0.3386], ["H", 0.0, 0.3333, 0.3386], ["Si", 0.9998, 0.5013, 0.001], ["Si", 0.171, 0.8332, 0.0009], ["Si", 0.0013, 0.0013, 0.0011], ["Si", 0.1701, 0.335, 0.9982], ["Si", 0.3356, 0.6654, 0.9992], ["Si", 0.3325, 0.1653, 0.997], ["Si", 0.5065, 0.497, 0.0018], ["Si", 0.6683, 0.8267, 0.9994], ["Si", 0.5007, 0.9939, 0.0012], ["Si", 0.6665, 0.331, 0.0004], ["Si", 0.8408, 0.671, 0.999], ["Si", 0.8333, 0.1627, 0.0019], ["C", 0.169, 0.6659, 0.0138], ["C", 0.3359, 0.0004, 0.0129], ["C", 0.1683, 0.1683, 0.0129], ["C", 0.335, 0.4996, 0.0131], ["C", 0.5018, 0.8287, 0.0133], ["C", 0.4988, 0.3265, 0.0142], ["C", 0.6733, 0.6666, 0.0141], ["C", 0.8325, 0.9965, 0.0139], ["C", 0.6675, 0.1633, 0.0144], ["C", 0.8338, 0.5013, 0.0131], ["C", 0.0048, 0.8356, 0.0136], ["C", 0.0014, 0.3331, 0.0127], ["Si", 0.1674, 0.6667, 0.0546], ["Si", 0.3338, 0.001, 0.0542], ["Si", 0.1676, 0.1677, 0.054], ["Si", 0.3329, 0.4996, 0.0541], ["Si", 0.5002, 0.8318, 0.0544], ["Si", 0.499, 0.331, 0.0544], ["Si", 0.6684, 0.6668, 0.0546], ["Si", 0.8325, 0.9988, 0.0548], ["Si", 0.6664, 0.1658, 0.0549], ["Si", 0.8328, 0.5007, 0.0543], ["Si", 0.0006, 0.8337, 0.0546], ["Si", 0.0008, 0.3333, 0.0543], ["C", 0.1667, 0.5, 0.068], ["C", 0.3333, 0.8333, 0.068], ["C", 0.1667, 1.0, 0.068], ["C", 0.3333, 0.3333, 0.068], ["C", 0.5, 0.6667, 0.068], ["C", 0.5, 0.1667, 0.068], ["C", 0.6667, 0.5, 0.068], ["C", 0.8333, 0.8333, 0.068], ["C", 0.6667, 1.0, 0.068], ["C", 0.8333, 0.3333, 0.068], ["C", 0.0, 0.6667, 0.068], ["C", 0.0, 0.1667, 0.068], ["Si", 0.1667, 0.5, 0.1091], ["Si", 0.3333, 0.8333, 0.1091], ["Si", 0.1667, 1.0, 0.1091], ["Si", 0.3333, 0.3333, 0.1091], ["Si", 0.5, 0.6667, 0.1091], ["Si", 0.5, 0.1667, 0.1091], ["Si", 0.6667, 0.5, 0.1091], ["Si", 0.8333, 0.8333, 0.1091], ["Si", 0.6667, 1.0, 0.1091], ["Si", 0.8333, 0.3333, 0.1091], ["Si", 0.0, 0.6667, 0.1091], ["Si", 0.0, 0.1667, 0.1091], ["C", 0.1667, 0.6667, 0.1227], ["C", 0.3333, 0.0, 0.1227], ["C", 0.1667, 0.1667, 0.1227], ["C", 0.3333, 0.5, 0.1227], ["C", 0.5, 0.8333, 0.1227], ["C", 0.5, 0.3333, 0.1227], ["C", 0.6667, 0.6667, 0.1227], ["C", 0.8333, 0.0, 0.1227], ["C", 0.6667, 0.1667, 0.1227], ["C", 0.8333, 0.5, 0.1227], ["C", 0.0, 0.8333, 0.1227], ["C", 0.0, 0.3333, 0.1227], ["Si", 0.1667, 0.6667, 0.1636], ["Si", 0.3333, 0.0, 0.1636], ["Si", 0.1667, 0.1667, 0.1636], ["Si", 0.3333, 0.5, 0.1636], ["Si", 0.5, 0.8333, 0.1636], ["Si", 0.5, 0.3333, 0.1636], ["Si", 0.6667, 0.6667, 0.1636], ["Si", 0.8333, 0.0, 0.1636], ["Si", 0.6667, 0.1667, 0.1636], ["Si", 0.8333, 0.5, 0.1636], ["Si", 0.0, 0.8333, 0.1636], ["Si", 0.0, 0.3333, 0.1636], ["C", 1.0, 0.5, 0.1771], ["C", 0.1667, 0.8333, 0.1771], ["C", 0.0, 0.0, 0.1771], ["C", 0.1667, 0.3333, 0.1771], ["C", 0.3333, 0.6667, 0.1771], ["C", 0.3333, 0.1667, 0.1771], ["C", 0.5, 0.5, 0.1771], ["C", 0.6667, 0.8333, 0.1771], ["C", 0.5, 1.0, 0.1771], ["C", 0.6667, 0.3333, 0.1771], ["C", 0.8333, 0.6667, 0.1771], ["C", 0.8333, 0.1667, 0.1771], ["Si", 1.0, 0.5, 0.2181], ["Si", 0.1667, 0.8333, 0.2181], ["Si", 0.0, 0.0, 0.2181], ["Si", 0.1667, 0.3333, 0.2181], ["Si", 0.3333, 0.6667, 0.2181], ["Si", 0.3333, 0.1667, 0.2181], ["Si", 0.5, 0.5, 0.2181], ["Si", 0.6667, 0.8333, 0.2181], ["Si", 0.5, 1.0, 0.2181], ["Si", 0.6667, 0.3333, 0.2181], ["Si", 0.8333, 0.6667, 0.2181], ["Si", 0.8333, 0.1667, 0.2181], ["C", 0.1667, 0.6667, 0.2318], ["C", 0.3333, 0.0, 0.2318], ["C", 0.1667, 0.1667, 0.2318], ["C", 0.3333, 0.5, 0.2318], ["C", 0.5, 0.8333, 0.2318], ["C", 0.5, 0.3333, 0.2318], ["C", 0.6667, 0.6667, 0.2318], ["C", 0.8333, 0.0, 0.2318], ["C", 0.6667, 0.1667, 0.2318], ["C", 0.8333, 0.5, 0.2318], ["C", 0.0, 0.8333, 0.2318], ["C", 0.0, 0.3333, 0.2318], ["H", 0.1667, 0.6667, 0.255], ["H", 0.3333, 0.0, 0.255], ["H", 0.1667, 0.1667, 0.255], ["H", 0.3333, 0.5, 0.255], ["H", 0.5, 0.8333, 0.255], ["H", 0.5, 0.3333, 0.255], ["H", 0.6667, 0.6667, 0.255], ["H", 0.8333, 0.0, 0.255], ["H", 0.6667, 0.1667, 0.255], ["H", 0.8333, 0.5, 0.255], ["H", 0.0, 0.8333, 0.255], ["H", 0.0, 0.3333, 0.255], ["Al", 0.7644, 0.7052, 0.706], ["O", 0.8231, 0.4824, 0.7644], ["Al", 0.3592, 0.352, 0.9466], ["N", 0.5362, 0.0314, 0.8606], ["O", 0.0205, 0.4751, 0.7249], ["O", 0.2016, 0.101, 0.7219], ["Al", 0.5625, 0.8881, 0.6552], ["Al", 0.1896, 0.364, 0.8574], ["O", 0.9555, 0.1833, 0.7087], ["N", 0.3166, 0.1636, 0.9591], ["O", 0.0276, 0.648, 0.8672], ["N", 0.3805, 0.3919, 0.6744], ["O", 0.867, 0.5207, 0.914], ["O", 0.989, 0.0063, 0.9655], ["O", 0.4555, 0.7882, 0.6856], ["Al", 0.7407, 0.7301, 0.8793], ["Ba", 0.178, 0.6952, 0.6817], ["O", 0.4409, 0.5034, 0.9181], ["Al", 0.3646, 0.0295, 0.6441], ["O", 0.7044, 0.5571, 0.8651], ["O", 0.1785, 0.8337, 0.9648], ["Al", 0.3748, 0.1284, 0.7125], ["O", 0.5719, 0.6402, 0.7175], ["O", 0.357, 0.9563, 0.9195], ["O", 0.4496, 0.7764, 0.9051], ["O", 0.6611, 0.1789, 0.9159], ["N", 0.3265, 0.7599, 0.8426], ["Al", 0.8016, 0.4951, 0.6521], ["Al", 0.7337, 0.1588, 0.8508], ["Al", 0.4213, 0.6072, 0.8924], ["O", 0.0518, 0.8488, 0.9201], ["Al", 0.9404, 0.3882, 0.8129], ["O", 0.0615, 0.4693, 0.7842], ["N", 0.6468, 0.3384, 0.6322], ["Al", 0.9949, 0.6512, 0.9389], ["Al", 0.8301, 0.345, 0.9083], ["O", 0.3292, 0.6412, 0.6305], ["O", 0.1499, 0.3375, 0.627], ["Al", 0.8134, 0.8225, 0.6453], ["O", 0.4587, 0.3187, 0.7288], ["O", 0.0862, 0.4307, 0.8393], ["O", 0.3359, 0.1679, 0.6268], ["Al", 0.8408, 0.5097, 0.8608], ["Al", 0.2812, 0.1357, 0.8635], ["O", 0.3312, 0.6678, 0.963], ["N", 0.6571, 0.8244, 0.6316], ["O", 0.8072, 0.2069, 0.8154], ["O", 0.8016, 0.3311, 0.8702], ["N", 0.5157, 0.4872, 0.9664], ["O", 0.8294, 0.6668, 0.6302], ["O", 0.0064, 0.5158, 0.9653], ["O", 0.3257, 0.9347, 0.7943], ["N", 0.3533, 0.1413, 0.8275], ["Al", 0.9838, 0.18, 0.9434], ["O", 0.357, 0.4087, 0.8398], ["O", 0.8556, 0.4911, 0.8227], ["O", 0.3888, 0.7539, 0.7485], ["O", 0.2193, 0.9447, 0.8643], ["Al", 0.0528, 0.8213, 0.879], ["O", 0.2572, 0.3979, 0.7309], ["O", 0.8451, 0.2051, 0.6287], ["Al", 0.0083, 0.5478, 0.7573], ["Ba", 0.8598, 0.955, 0.8096], ["Al", 0.6834, 0.1854, 0.6504], ["Al", 0.3399, 0.7896, 0.9337], ["Al", 0.4902, 0.8378, 0.8657], ["O", 0.2017, 0.8679, 0.6317], ["O", 0.9367, 0.0395, 0.9174], ["Al", 0.4899, 0.0968, 0.8956], ["Ba", 0.7216, 0.2923, 0.7232], ["Al", 0.5589, 0.5452, 0.8426], ["N", 0.9176, 0.866, 0.8668], ["O", 0.9785, 0.3263, 0.9214], ["N", 0.5823, 0.4891, 0.807], ["N", 0.1434, 0.4416, 0.6745], ["O", 0.1344, 0.1826, 0.8677], ["N", 0.1675, 0.3391, 0.9589], ["O", 0.7709, 0.5733, 0.6835], ["O", 0.3022, 0.2453, 0.7811], ["O", 0.1173, 0.7439, 0.7568], ["O", 0.9801, 0.5091, 0.6296], ["Al", 0.437, 0.4564, 0.7096], ["O", 0.464, 0.4682, 0.6261], ["Al", 0.2755, 0.2517, 0.7441], ["Al", 0.1705, 0.6098, 0.8592], ["O", 0.6754, 0.8075, 0.9639], ["Al", 0.0912, 0.3709, 0.7109], ["Al", 0.124, 0.482, 0.9419], ["O", 0.401, 0.0195, 0.7367], ["Al", 0.7985, 0.0184, 0.7009], ["N", 0.5639, 0.7009, 0.863], ["Al", 0.9893, 0.365, 0.6496], ["Al", 0.2558, 0.0591, 0.7937], ["Al", 0.5951, 0.6378, 0.943], ["Al", 0.4705, 0.3235, 0.6502], ["O", 0.5128, 0.9898, 0.9655], ["O", 0.8286, 0.35, 0.6703], ["O", 0.6947, 0.053, 0.6749], ["O", 0.8952, 0.7757, 0.7316], ["Al", 0.4183, 0.3199, 0.8117], ["O", 0.8739, 0.6979, 0.9628], ["O", 0.2393, 0.5097, 0.8818], ["Al", 0.5211, 0.7859, 0.721], ["N", 0.4356, 0.1453, 0.6757], ["Ba", 0.331, 0.5867, 0.7924], ["Ba", 0.1244, 0.135, 0.6711], ["Al", 0.6584, 0.1517, 0.9531], ["Al", 0.3056, 0.4775, 0.6498], ["Al", 0.2348, 0.9866, 0.9407], ["O", 0.8204, 0.8692, 0.683], ["O", 0.8248, 0.1537, 0.965], ["Al", 0.8929, 0.8662, 0.9384], ["O", 0.083, 0.9789, 0.7805], ["N", 0.518, 0.0101, 0.6315], ["Al", 0.7673, 0.5432, 0.7951], ["O", 0.6853, 0.9363, 0.7298], ["O", 0.4064, 0.2016, 0.8913], ["O", 0.7373, 0.7335, 0.9174], ["O", 0.9718, 0.97, 0.6291], ["O", 0.8255, 0.0716, 0.8623], ["Al", 0.3558, 0.9514, 0.836], ["Al", 0.9498, 0.0419, 0.8794], ["Al", 0.9868, 0.8086, 0.7633], ["O", 0.8621, 0.7301, 0.7919], ["O", 0.1598, 0.6477, 0.9232], ["O", 0.674, 0.3107, 0.9659], ["Al", 0.3159, 0.8664, 0.758]]}, "definitions": "The barrier for holes is the channel's valence edge less the insulator's, and that for electrons is the insulator's conduction edge less the channel's. By our own rule, the glass's valence edge passes over one filled level for every 20 anions, which in oxides usually puts it 0.2 to 0.7 eV under the highest, and with nitrogen can put it further. Its conduction edge passes over up to as many empty levels that are spread over fewer than ten atoms.", "run_times": ["r²SCAN and HSE06 on the channel's crystal (8 atoms): 8 s on 16 vCPUs (Intel Xeon).", "melt, quench and vibrations of the glass with PET-MAD, 6 runs (123 atoms): 1,304 to 2,643 s each on 4 vCPUs (AMD EPYC, Intel Xeon).", "r²SCAN relaxation of the glass in the DFT code, 6 runs (123 atoms): 203 to 426 s each on 16 vCPUs (AMD EPYC, Intel Xeon).", "levels of the glass in the DFT code, once with HSE06 and twice with dielectric-dependent PBE0, 6 runs (123 atoms): 145 to 244 s each on 16 vCPUs (AMD EPYC).", "melt and quench of the insulator on the channel with PET-MAD, 10 runs (295 atoms): 1,036 to 1,974 s each on 16 vCPUs (AMD EPYC, Intel Xeon).", "r²SCAN relaxation of the stack in the DFT code, 10 runs (391 atoms): 202 to 353 s each on 16 vCPUs (AMD EPYC, Intel Xeon)."]}